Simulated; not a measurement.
{"material": "VB on diamond(111)", "family": "contacts to diamond", "design": {"semiconductor": "diamond", "face": "(111)", "contact": "VB", "termination": null}, "name": "VB on diamond(111)", "semiconductor": "diamond", "semiconductor_face": "(111)", "contact": "VB", "contact_structure": "relaxed from COD 2107291", "contact_space_group": "Cmcm", "spin": "none, so any magnetic order is left out", "terminating_element": null, "segregated_element": null, "method": "Periodic cells of alternating semiconductor and contact, each with two interfaces and its own orientation of the contact, which takes the strain. The learned potential PET-MAD chose each cell's endings and arrangement. Our DFT code then relaxed all but the semiconductor's middle in r²SCAN (PAW, 480 eV). A barrier joins r²SCAN's Fermi level to the bulk's HSE06 band edges through the electrostatic potential in that middle, with spin–orbit coupling in the valence edge. It and the interface energy are means of the cell's two interfaces. The interface energy is against the bulk semiconductor and the strained contact, whose strain energy is the learned potential's, at the chemical potentials given, which are in the middle of any range that is left free, and against the pure element for any added atoms. That with no reservoir has each cell at the potentials that favour it least, of those that the two crystals allow. A relaxation has settled once its forces are under 0.12 eV/Å and the next step promises under 0.03 eV, or once they are under 0.35 eV/Å and two steps have gained under 0.03 eV.", "check_against_measurements": {"summary": "This method failed its comparison with measurements on such contacts. Against published hole barriers of 38 contacts on bare or terminated diamond, it was 0.62 eV off (root mean square), and 0.31 eV too high on average. The difference between two contacts or terminations was 0.66 eV off, which ties with the 0.67 eV of predicting none. Compounds and interface energies are unchecked. That comparison came before terminated faces were made to keep their order, and a rerun of most of those cases was no better. The calculated gap is 5.30 eV, against a measured 5.47 (as quoted by Baumann and Nemanich, Journal of Applied Physics 83, 2072, 1998). So these values are this method's, and aren't known to be a real contact's.", "properties": {}}, "notes": ["every interface is clean and at 0 K; the search lets the outer 3 to 4 Å of each crystal mix, which for a reactive metal can take up most or all of the contact, as that may be only 11 Å thick", "the search is short and can miss the lowest arrangement, and the barriers have no image lowering or band bending", "the k-mesh is shifted to leave out the zone's centre, so states at a band's very edge aren't sampled; a negative barrier means that the Fermi level lies in the band, and its size is rough", "VASP supplied the band edges' small steps from the k-mesh to the true extrema, and the spin–orbit shift"], "electron_barrier_eV": 4.1, "hole_barrier_eV": 1.2, "hse06_band_gap_eV": 5.3, "interface_energy_J_per_m2": 3.94, "interface_energy_with_no_reservoir_J_per_m2": 4.69, "values_are": "means over the cells", "cells_without_a_result": 0, "barrier_standard_error_eV": 0.1, "barrier_standard_error_is": "from these cells' scatter", "chemical_potentials_against_the_elements_eV": {"C": 0.0, "V": -0.92, "B": -0.92}, "cells": [{"contact_face": "(021)", "contact_strains_percent": [0.3, -3.2], "area_angstrom2": 43.9, "formula": "C144B30V36", "electron_barrier_eV": 4.07, "hole_barrier_eV": 1.23, "interface_energy_J_per_m2": 3.76, "k_mesh": [6, 4, 1], "largest_force_eV_per_angstrom": 0.185, "relaxation_settled": true, "thickest_mixed_layer_angstrom": 0.0, "contact_atoms": 66, "contact_atoms_over_3.6_angstrom_from_the_semiconductors": 42, "structure_from_the_learned_potential": {"lattice_angstrom": [[-5.035, 0.0, 0.0], [2.518, -8.722, 0.0], [2.525, -3.482, 32.522]], "species": ["V", "V", "V", "V", "V", "V", "B", "B", "B", "B", "B", "B", "V", "V", "V", "V", "V", "V", "C", "C", "C", "C", "C", "C", "C", "C", "C", "C", "C", "C", "C", "C", "C", "C", "C", "C", "C", "C", "C", "C", "C", "C", "C", "C", "C", "C", "C", "C", "C", "C", "C", "C", "C", "C", "C", "C", "C", "C", "C", "C", "C", "C", "C", "C", "C", "C", "C", "C", "C", "C", "C", "C", "C", "C", "C", "C", "C", "C", "C", "C", "C", "C", "C", "C", "C", "C", "C", "C", "C", "C", "C", "C", "C", "C", "C", "C", "C", "C", "C", "C", "C", "C", "C", "C", "C", "C", "C", "C", "C", "C", "C", "C", "C", "C", "C", "C", "C", "C", "C", "C", "C", "C", "C", "C", "C", "C", "C", "C", "C", "C", "C", "C", "C", "C", "C", "C", "C", "C", "C", "C", "C", "C", "C", "C", "C", "C", "C", "C", "C", "C", "C", "C", "C", "C", "C", "C", "C", "C", "C", "C", "C", "C", "V", "V", "V", "V", "V", "V", "B", "B", "B", "B", "B", "B", "V", "V", "V", "V", "V", "V", "B", "B", "B", "B", "B", "B", "V", "V", "V", "V", "V", "V", "B", "B", "B", "B", "B", "B", "V", "V", "V", "V", "V", "V", "B", "B", "B", "B", "B", "B"], "cartesian_positions_angstrom": [[0.408, -4.334, -12.79], [1.233, -7.242, -12.77], [-0.431, -1.427, -12.772], [-2.176, -5.131, -12.557], [-3.001, -2.222, -12.554], [-1.341, -8.038, -12.55], [-0.454, -6.146, -11.767], [-1.242, -3.264, -11.764], [-2.128, -0.352, -11.743], [1.164, -5.676, -11.229], [1.971, -8.609, -11.223], [0.357, -2.785, -11.21], [-2.949, -3.864, -10.385], [-2.272, -6.855, -10.299], [-3.827, -0.892, -10.293], [-1.322, -1.692, -10.228], [0.235, -7.406, -10.182], [-0.453, -4.624, -10.173], [-1.246, -7.976, -8.512], [-0.003, -1.456, -8.491], [-2.537, -1.464, -8.478], [-1.294, -3.6, -8.474], [1.266, -7.958, -8.442], [-2.505, -5.788, -8.467], [0.015, -5.832, -8.447], [-3.817, -3.665, -8.458], [-2.504, -7.247, -8.002], [-3.782, -0.721, -8.019], [-1.254, -0.712, -7.998], [-2.554, -2.912, -7.972], [-0.014, -2.897, -7.985], [0.004, -7.262, -7.972], [-1.258, -5.075, -7.972], [1.263, -5.094, -7.949], [-1.26, -0.727, -6.423], [-2.502, -7.256, -6.42], [-3.776, -0.724, -6.431], [-2.532, -2.91, -6.414], [-0.004, -2.91, -6.422], [-1.246, -5.075, -6.408], [0.002, -7.266, -6.414], [1.263, -5.089, -6.404], [-2.514, -8.721, -5.922], [-3.779, -2.179, -5.912], [-1.252, -6.536, -5.917], [-2.518, -0.0, -5.918], [1.265, -6.543, -5.91], [-1.266, -2.185, -5.907], [-2.518, -4.353, -5.904], [0.008, -4.355, -5.898], [-1.257, -2.179, -4.358], [-1.252, -6.545, -4.367], [-2.516, -8.722, -4.368], [-2.516, -4.356, -4.359], [-3.786, -2.177, -4.363], [1.26, -6.545, -4.367], [-2.518, -0.004, -4.367], [0.004, -4.356, -4.364], [-0.005, -1.448, -3.856], [1.262, -7.995, -3.856], [0.006, -5.815, -3.848], [-2.515, -1.457, -3.856], [-1.258, -8.001, -3.854], [-2.518, -5.817, -3.856], [-3.775, -3.63, -3.837], [-1.257, -3.631, -3.852], [0.0, -1.454, -2.313], [1.259, -7.995, -2.313], [0.0, -5.814, -2.313], [-2.518, -1.454, -2.313], [-1.259, -7.995, -2.313], [-2.518, -5.814, -2.313], [-3.777, -3.634, -2.313], [-1.259, -3.634, -2.313], [-3.777, -0.727, -1.799], [-2.518, -7.268, -1.799], [1.259, -5.088, -1.799], [-1.259, -0.727, -1.799], [0.0, -7.268, -1.799], [-1.259, -5.088, -1.799], [-2.518, -2.907, -1.799], [0.0, -2.907, -1.799], [-3.777, -0.727, -0.257], [-2.518, -7.268, -0.257], [1.259, -5.088, -0.257], [-1.259, -0.727, -0.257], [0.0, -7.268, -0.257], [-1.259, -5.088, -0.257], [-2.518, -2.907, -0.257], [0.0, -2.907, -0.257], [-2.518, 0.0, 0.257], [-1.259, -6.541, 0.257], [-2.518, -4.361, 0.257], [0.0, 0.0, 0.257], [1.259, -6.541, 0.257], [0.0, -4.361, 0.257], [-1.259, -2.18, 0.257], [-3.777, -2.18, 0.257], [-2.518, 0.0, 1.799], [-1.259, -6.541, 1.799], [-2.518, -4.361, 1.799], [0.0, 0.0, 1.799], [1.259, -6.541, 1.799], [0.0, -4.361, 1.799], [-1.259, -2.18, 1.799], [-3.777, -2.18, 1.799], [1.259, -7.995, 2.313], [0.0, -5.814, 2.313], [-1.259, -3.634, 2.313], [-1.259, -7.995, 2.313], [-2.518, -5.814, 2.313], [-3.777, -3.634, 2.313], [0.0, -1.454, 2.313], [-2.518, -1.454, 2.313], [1.26, -7.998, 3.843], [-0.006, -5.812, 3.849], [-1.26, -3.633, 3.851], [-1.258, -8.001, 3.847], [-2.518, -5.81, 3.854], [-3.778, -3.629, 3.85], [0.005, -1.453, 3.853], [-2.515, -1.456, 3.855], [0.001, -7.27, 4.352], [-1.263, -5.083, 4.37], [0.003, -2.902, 4.366], [-1.253, -0.728, 4.355], [-2.519, -2.908, 4.367], [-2.516, -7.269, 4.356], [-3.77, -0.73, 4.355], [1.256, -5.082, 4.365], [-0.006, -7.267, 5.898], [-1.269, -5.084, 5.91], [-2.518, -7.265, 5.902], [-1.256, -0.725, 5.904], [-3.773, -0.722, 5.901], [0.002, -2.908, 5.918], [-2.524, -2.905, 5.92], [1.254, -5.091, 5.919], [1.25, -6.553, 6.41], [-1.268, -6.533, 6.399], [0.005, -8.722, 6.414], [-2.509, -8.717, 6.404], [-0.008, -4.361, 6.418], [-2.53, -4.365, 6.42], [-3.778, -2.175, 6.421], [-1.258, -2.18, 6.42], [-1.259, -6.532, 7.947], [1.263, -6.55, 7.972], [-2.507, -0.0, 7.976], [-2.482, -8.712, 7.965], [-0.008, -4.37, 7.98], [-1.258, -2.195, 7.994], [-2.529, -4.387, 8.001], [-3.765, -2.179, 8.007], [-0.011, -5.805, 8.44], [-1.222, -7.967, 8.448], [-2.529, -5.85, 8.464], [-1.274, -3.662, 8.456], [1.286, -8.026, 8.465], [0.026, -1.446, 8.466], [-2.507, -1.444, 8.476], [-3.785, -3.636, 8.504], [0.517, -6.944, 10.176], [-0.201, -4.177, 10.183], [-1.162, -1.137, 10.222], [-2.715, -4.713, 10.277], [-3.694, -1.964, 10.286], [-2.039, -7.705, 10.383], [-2.836, -0.06, 11.208], [-1.932, -2.959, 11.214], [-1.119, -5.901, 11.228], [-0.351, -2.494, 11.735], [1.287, -8.305, 11.764], [0.498, -5.424, 11.766], [-3.653, -3.532, 12.544], [-4.51, -0.629, 12.551], [-2.816, -6.438, 12.556], [-1.192, -4.328, 12.764], [-2.045, -1.422, 12.765], [-0.365, -7.236, 12.789], [-0.301, -2.465, 13.558], [0.544, -5.37, 13.565], [1.373, -8.279, 13.566], [-3.757, -1.978, 14.154], [-2.911, -4.883, 14.157], [-2.082, -7.794, 14.161], [-2.016, -3.022, 14.961], [-1.176, -5.927, 14.965], [-2.86, -0.114, 14.964], [-0.407, -0.913, 15.159], [0.435, -3.818, 15.155], [1.275, -6.724, 15.162], [-3.705, -1.957, 15.96], [-2.864, -4.862, 15.962], [-2.027, -7.77, 15.962], [-2.124, -1.469, 16.556], [-1.282, -4.374, 16.558], [-0.442, -7.283, 16.557], [-0.386, -2.512, 17.362], [0.456, -5.418, 17.359], [1.293, -8.328, 17.357], [-3.81, -0.403, 17.553], [-2.971, -3.309, 17.556], [-2.127, -6.216, 17.555], [-2.076, -1.448, 18.36], [-1.231, -4.354, 18.362], [-0.388, -7.26, 18.358], [-0.496, -0.96, 18.953], [0.348, -3.867, 18.959], [1.194, -6.774, 18.954]]}, "structure_relaxed_in_r2scan": {"lattice_angstrom": [[-5.035, 0.0, 0.0], [2.518, -8.722, 0.0], [2.43, -3.533, 32.56]], "species": ["V", "V", "V", "V", "V", "V", "B", "B", "B", "B", "B", "B", "V", "V", "V", "V", "V", "V", "C", "C", "C", "C", "C", "C", "C", "C", "C", "C", "C", "C", "C", "C", "C", "C", "C", "C", "C", "C", "C", "C", "C", "C", "C", "C", "C", "C", "C", "C", "C", "C", "C", "C", "C", "C", "C", "C", "C", "C", "C", "C", "C", "C", "C", "C", "C", "C", "C", "C", "C", "C", "C", "C", "C", "C", "C", "C", "C", "C", "C", "C", "C", "C", "C", "C", "C", "C", "C", "C", "C", "C", "C", "C", "C", "C", "C", "C", "C", "C", "C", "C", "C", "C", "C", "C", "C", "C", "C", "C", "C", "C", "C", "C", "C", "C", "C", "C", "C", "C", "C", "C", "C", "C", "C", "C", "C", "C", "C", "C", "C", "C", "C", "C", "C", "C", "C", "C", "C", "C", "C", "C", "C", "C", "C", "C", "C", "C", "C", "C", "C", "C", "C", "C", "C", "C", "C", "C", "C", "C", "C", "C", "C", "C", "V", "V", "V", "V", "V", "V", "B", "B", "B", "B", "B", "B", "V", "V", "V", "V", "V", "V", "B", "B", "B", "B", "B", "B", "V", "V", "V", "V", "V", "V", "B", "B", "B", "B", "B", "B", "V", "V", "V", "V", "V", "V", "B", "B", "B", "B", "B", "B"], "cartesian_positions_angstrom": [[0.452, -4.324, -12.804], [1.275, -7.23, -12.794], [-0.394, -1.407, -12.783], [-2.149, -5.112, -12.583], [-2.988, -2.202, -12.585], [-1.325, -8.012, -12.568], [-0.423, -6.133, -11.795], [-1.219, -3.25, -11.799], [-2.111, -0.337, -11.756], [1.201, -5.67, -11.257], [1.989, -8.588, -11.227], [0.39, -2.778, -11.241], [-2.926, -3.856, -10.412], [-2.221, -6.816, -10.323], [-3.838, -0.909, -10.322], [-1.313, -1.71, -10.273], [0.252, -7.405, -10.224], [-0.425, -4.592, -10.222], [-1.237, -7.984, -8.526], [-0.018, -1.448, -8.498], [-2.541, -1.455, -8.496], [-1.29, -3.624, -8.485], [1.271, -7.963, -8.461], [-2.511, -5.788, -8.458], [0.005, -5.818, -8.457], [-3.811, -3.653, -8.477], [-2.507, -7.249, -7.996], [-3.79, -0.72, -8.009], [-1.269, -0.705, -8.002], [-2.548, -2.903, -7.988], [-0.017, -2.9, -8.001], [0.012, -7.259, -7.966], [-1.266, -5.086, -7.966], [1.253, -5.088, -7.969], [-1.261, -0.724, -6.431], [-2.505, -7.266, -6.423], [-3.782, -0.722, -6.43], [-2.526, -2.905, -6.427], [-0.008, -2.905, -6.43], [-1.254, -5.079, -6.412], [0.0, -7.266, -6.404], [1.264, -5.088, -6.412], [-2.519, -8.719, -5.921], [-3.782, -2.18, -5.924], [-1.258, -6.534, -5.906], [-2.518, -0.002, -5.917], [1.267, -6.538, -5.908], [-1.264, -2.177, -5.923], [-2.516, -4.354, -5.909], [0.001, -4.357, -5.91], [-1.262, -2.177, -4.375], [-1.258, -6.54, -4.363], [-2.519, -8.719, -4.371], [-2.518, -4.358, -4.369], [-3.781, -2.178, -4.373], [1.264, -6.542, -4.363], [-2.52, 0.002, -4.367], [0.0, -4.36, -4.367], [-0.003, -1.45, -3.858], [1.259, -7.994, -3.855], [0.002, -5.816, -3.854], [-2.521, -1.451, -3.857], [-1.261, -7.994, -3.854], [-2.515, -5.811, -3.853], [-3.778, -3.633, -3.855], [-1.26, -3.63, -3.855], [0.0, -1.454, -2.313], [1.259, -7.995, -2.313], [0.0, -5.814, -2.313], [-2.518, -1.454, -2.313], [-1.259, -7.995, -2.313], [-2.518, -5.814, -2.313], [-3.777, -3.634, -2.313], [-1.259, -3.634, -2.313], [-3.777, -0.727, -1.799], [-2.518, -7.268, -1.799], [1.259, -5.088, -1.799], [-1.259, -0.727, -1.799], [0.0, -7.268, -1.799], [-1.259, -5.088, -1.799], [-2.518, -2.907, -1.799], [0.0, -2.907, -1.799], [-3.777, -0.727, -0.257], [-2.518, -7.268, -0.257], [1.259, -5.088, -0.257], [-1.259, -0.727, -0.257], [0.0, -7.268, -0.257], [-1.259, -5.088, -0.257], [-2.518, -2.907, -0.257], [0.0, -2.907, -0.257], [-2.518, 0.0, 0.257], [-1.259, -6.541, 0.257], [-2.518, -4.361, 0.257], [0.0, 0.0, 0.257], [1.259, -6.541, 0.257], [0.0, -4.361, 0.257], [-1.259, -2.18, 0.257], [-3.777, -2.18, 0.257], [-2.518, 0.0, 1.799], [-1.259, -6.541, 1.799], [-2.518, -4.361, 1.799], [0.0, 0.0, 1.799], [1.259, -6.541, 1.799], [0.0, -4.361, 1.799], [-1.259, -2.18, 1.799], [-3.777, -2.18, 1.799], [1.259, -7.995, 2.313], [0.0, -5.814, 2.313], [-1.259, -3.634, 2.313], [-1.259, -7.995, 2.313], [-2.518, -5.814, 2.313], [-3.777, -3.634, 2.313], [0.0, -1.454, 2.313], [-2.518, -1.454, 2.313], [1.26, -7.996, 3.855], [-0.006, -5.816, 3.854], [-1.261, -3.635, 3.856], [-1.257, -7.997, 3.853], [-2.522, -5.818, 3.853], [-3.777, -3.638, 3.856], [0.003, -1.453, 3.857], [-2.514, -1.455, 3.857], [-0.001, -7.271, 4.368], [-1.266, -5.087, 4.365], [0.001, -2.906, 4.365], [-1.255, -0.728, 4.371], [-2.519, -2.908, 4.368], [-2.516, -7.271, 4.367], [-3.771, -0.729, 4.371], [1.255, -5.092, 4.363], [-0.007, -7.27, 5.91], [-1.27, -5.085, 5.911], [-2.524, -7.27, 5.908], [-1.26, -0.73, 5.918], [-3.777, -0.728, 5.92], [0.0, -2.905, 5.915], [-2.52, -2.908, 5.919], [1.252, -5.091, 5.907], [1.248, -6.547, 6.408], [-1.268, -6.535, 6.412], [0.002, -8.723, 6.425], [-2.516, -8.722, 6.42], [-0.003, -4.358, 6.408], [-2.536, -4.361, 6.424], [-3.774, -2.184, 6.43], [-1.258, -2.184, 6.429], [-1.26, -6.535, 7.971], [1.26, -6.544, 7.966], [-2.508, -0.004, 7.994], [-2.492, -8.719, 7.978], [-0.015, -4.364, 7.97], [-1.254, -2.198, 8.002], [-2.533, -4.375, 7.999], [-3.766, -2.185, 8.008], [-0.008, -5.805, 8.454], [-1.23, -7.975, 8.47], [-2.535, -5.838, 8.467], [-1.277, -3.663, 8.467], [1.281, -8.009, 8.484], [0.023, -1.445, 8.491], [-2.503, -1.451, 8.497], [-3.798, -3.64, 8.53], [0.49, -6.966, 10.221], [-0.231, -4.168, 10.229], [-1.176, -1.123, 10.265], [-2.778, -4.749, 10.328], [-3.692, -1.938, 10.325], [-2.069, -7.707, 10.406], [-2.871, -0.06, 11.236], [-1.959, -2.975, 11.228], [-1.157, -5.9, 11.254], [-0.377, -2.505, 11.754], [1.258, -8.314, 11.802], [0.462, -5.429, 11.796], [-3.678, -3.552, 12.566], [-4.53, -0.641, 12.584], [-2.847, -6.451, 12.585], [-1.24, -4.334, 12.795], [-2.089, -1.433, 12.78], [-0.415, -7.24, 12.805], [-0.337, -2.474, 13.578], [0.503, -5.384, 13.589], [1.334, -8.291, 13.589], [-3.798, -1.995, 14.181], [-2.956, -4.902, 14.186], [-2.123, -7.809, 14.191], [-2.057, -3.041, 14.979], [-1.217, -5.948, 14.985], [-2.898, -0.137, 14.985], [-0.462, -0.933, 15.176], [0.381, -3.836, 15.178], [1.22, -6.744, 15.184], [-3.754, -1.976, 15.977], [-2.914, -4.882, 15.981], [-2.076, -7.79, 15.978], [-2.174, -1.494, 16.579], [-1.334, -4.399, 16.583], [-0.494, -7.307, 16.582], [-0.434, -2.539, 17.382], [0.409, -5.442, 17.384], [1.247, -8.353, 17.377], [-3.87, -0.428, 17.575], [-3.031, -3.334, 17.581], [-2.19, -6.238, 17.575], [-2.131, -1.473, 18.374], [-1.291, -4.379, 18.378], [-0.446, -7.289, 18.37], [-0.554, -0.992, 18.971], [0.283, -3.901, 18.982], [1.133, -6.806, 18.972]]}}, {"contact_face": "(021)", "contact_strains_percent": [0.3, -3.2], "area_angstrom2": 43.9, "formula": "C160B30V36", "electron_barrier_eV": 4.1, "hole_barrier_eV": 1.2, "interface_energy_J_per_m2": 3.76, "k_mesh": [6, 4, 1], "largest_force_eV_per_angstrom": 0.204, "relaxation_settled": true, "thickest_mixed_layer_angstrom": 0.0, "contact_atoms": 66, "contact_atoms_over_3.6_angstrom_from_the_semiconductors": 42, "structure_from_the_learned_potential": {"lattice_angstrom": [[-5.035, 0.0, 0.0], [2.518, -8.722, 0.0], [0.491, 1.898, 34.575]], "species": ["V", "V", "V", "V", "V", "V", "B", "B", "B", "B", "B", "B", "V", "V", "V", "V", "V", "V", "C", "C", "C", "C", "C", "C", "C", "C", "C", "C", "C", "C", "C", "C", "C", "C", "C", "C", "C", "C", "C", "C", "C", "C", "C", "C", "C", "C", "C", "C", "C", "C", "C", "C", "C", "C", "C", "C", "C", "C", "C", "C", "C", "C", "C", "C", "C", "C", "C", "C", "C", "C", "C", "C", "C", "C", "C", "C", "C", "C", "C", "C", "C", "C", "C", "C", "C", "C", "C", "C", "C", "C", "C", "C", "C", "C", "C", "C", "C", "C", "C", "C", "C", "C", "C", "C", "C", "C", "C", "C", "C", "C", "C", "C", "C", "C", "C", "C", "C", "C", "C", "C", "C", "C", "C", "C", "C", "C", "C", "C", "C", "C", "C", "C", "C", "C", "C", "C", "C", "C", "C", "C", "C", "C", "C", "C", "C", "C", "C", "C", "C", "C", "C", "C", "C", "C", "C", "C", "C", "C", "C", "C", "C", "C", "C", "C", "C", "C", "C", "C", "C", "C", "C", "C", "C", "C", "C", "C", "C", "C", "V", "V", "V", "V", "V", "V", "B", "B", "B", "B", "B", "B", "V", "V", "V", "V", "V", "V", "B", "B", "B", "B", "B", "B", "V", "V", "V", "V", "V", "V", "B", "B", "B", "B", "B", "B", "V", "V", "V", "V", "V", "V", "B", "B", "B", "B", "B", "B"], "cartesian_positions_angstrom": [[-2.721, -0.655, -14.829], [-1.906, -3.573, -14.826], [-1.046, -6.483, -14.823], [1.524, -5.676, -14.611], [2.379, -8.587, -14.607], [0.684, -2.768, -14.604], [-0.228, -4.636, -13.82], [-1.048, -1.758, -13.813], [0.644, -7.538, -13.799], [-1.836, -5.145, -13.279], [-2.645, -2.184, -13.28], [-0.929, -8.04, -13.235], [-2.649, -6.986, -12.395], [-4.356, -1.201, -12.376], [-3.585, -3.898, -12.339], [-1.745, -0.396, -12.274], [-0.072, -6.122, -12.25], [-1.109, -3.395, -12.241], [0.008, -4.37, -10.558], [2.492, -8.714, -10.534], [-1.281, -6.554, -10.529], [1.245, -6.551, -10.519], [-2.51, -4.335, -10.528], [-3.776, -2.189, -10.525], [-1.249, -2.152, -10.513], [-0.04, -8.725, -10.453], [-2.522, -5.803, -10.055], [-0.011, -5.82, -10.049], [-3.774, -3.628, -10.045], [-1.257, -3.623, -10.047], [0.003, -1.454, -10.029], [-1.281, -7.993, -10.025], [1.232, -8.001, -10.009], [-2.526, -1.46, -10.015], [-2.519, -5.818, -8.475], [-0.001, -5.827, -8.474], [-3.776, -3.634, -8.468], [-1.268, -7.999, -8.461], [-1.25, -3.628, -8.472], [1.265, -8.003, -8.453], [0.013, -1.44, -8.46], [-2.511, -1.456, -8.454], [1.261, -5.09, -7.975], [-2.515, -7.27, -7.95], [-0.002, -7.279, -7.958], [-1.257, -5.092, -7.975], [0.005, -2.9, -7.966], [-2.516, -2.906, -7.96], [-3.772, -0.728, -7.946], [-1.254, -0.732, -7.944], [-2.515, -7.257, -6.408], [0.001, -7.256, -6.412], [1.259, -5.089, -6.424], [-2.514, -2.916, -6.413], [-3.772, -0.727, -6.405], [-1.255, -5.084, -6.422], [0.003, -2.916, -6.416], [-1.255, -0.73, -6.401], [0.005, -4.367, -5.895], [-1.256, -6.534, -5.896], [-1.254, -2.188, -5.902], [-3.776, -2.187, -5.909], [-2.516, -4.368, -5.898], [-2.514, -8.716, -5.901], [0.003, -8.713, -5.905], [1.261, -6.537, -5.895], [-0.001, -4.359, -4.356], [-1.258, -2.179, -4.366], [-2.515, -0.0, -4.368], [-5.035, -0.004, -4.366], [-3.774, -2.179, -4.371], [-2.516, -4.356, -4.359], [1.26, -6.544, -4.359], [-1.26, -6.542, -4.358], [0.002, -1.458, -3.852], [1.261, -8.0, -3.851], [0.001, -5.817, -3.853], [-2.516, -1.453, -3.85], [-1.259, -8.0, -3.85], [-2.519, -5.811, -3.853], [-3.777, -3.629, -3.851], [-1.257, -3.63, -3.849], [0.0, -1.454, -2.313], [1.259, -7.995, -2.313], [0.0, -5.814, -2.313], [-2.518, -1.454, -2.313], [-1.259, -7.995, -2.313], [-2.518, -5.814, -2.313], [-3.777, -3.634, -2.313], [-1.259, -3.634, -2.313], [-3.777, -0.727, -1.799], [-2.518, -7.268, -1.799], [1.259, -5.088, -1.799], [-1.259, -0.727, -1.799], [0.0, -7.268, -1.799], [-1.259, -5.088, -1.799], [-2.518, -2.907, -1.799], [0.0, -2.907, -1.799], [-3.777, -0.727, -0.257], [-2.518, -7.268, -0.257], [1.259, -5.088, -0.257], [-1.259, -0.727, -0.257], [0.0, -7.268, -0.257], [-1.259, -5.088, -0.257], [-2.518, -2.907, -0.257], [0.0, -2.907, -0.257], [-2.518, 0.0, 0.257], [-1.259, -6.541, 0.257], [-2.518, -4.361, 0.257], [0.0, 0.0, 0.257], [1.259, -6.541, 0.257], [0.0, -4.361, 0.257], [-1.259, -2.18, 0.257], [-3.777, -2.18, 0.257], [-2.518, 0.0, 1.799], [-1.259, -6.541, 1.799], [-2.518, -4.361, 1.799], [0.0, 0.0, 1.799], [1.259, -6.541, 1.799], [0.0, -4.361, 1.799], [-1.259, -2.18, 1.799], [-3.777, -2.18, 1.799], [1.259, -7.995, 2.313], [0.0, -5.814, 2.313], [-1.259, -3.634, 2.313], [-1.259, -7.995, 2.313], [-2.518, -5.814, 2.313], [-3.777, -3.634, 2.313], [0.0, -1.454, 2.313], [-2.518, -1.454, 2.313], [1.262, -7.999, 3.85], [-0.001, -5.817, 3.849], [-1.266, -3.632, 3.85], [-1.259, -7.995, 3.853], [-2.519, -5.818, 3.853], [-3.778, -3.632, 3.852], [-0.0, -1.453, 3.851], [-2.517, -1.454, 3.854], [1.254, -5.086, 4.357], [-2.523, -2.903, 4.363], [-3.775, -0.728, 4.37], [0.002, -7.274, 4.363], [-0.006, -2.909, 4.364], [-1.26, -5.092, 4.359], [-2.514, -7.273, 4.365], [-1.256, -0.729, 4.368], [1.251, -5.089, 5.894], [-1.262, -5.092, 5.896], [-2.525, -2.91, 5.904], [-0.007, -2.913, 5.91], [0.008, -7.275, 5.905], [-3.774, -0.729, 5.919], [-2.506, -7.265, 5.905], [-1.259, -0.726, 5.917], [-2.521, -4.362, 6.4], [-0.013, -4.37, 6.405], [1.266, -6.54, 6.4], [-1.239, -6.544, 6.405], [-3.788, -2.19, 6.418], [-2.517, -0.004, 6.43], [-1.264, -2.183, 6.421], [-2.511, -8.718, 6.424], [-2.511, -4.361, 7.956], [1.284, -6.539, 7.957], [-0.003, -4.367, 7.976], [-1.236, -6.547, 7.971], [-3.783, -2.198, 7.992], [-2.512, -0.016, 8.006], [-1.267, -2.191, 7.997], [-5.021, -0.001, 8.002], [-2.478, -5.815, 8.396], [-3.784, -3.668, 8.454], [1.275, -7.991, 8.466], [-1.26, -3.632, 8.467], [0.023, -5.829, 8.482], [-2.531, -1.484, 8.473], [-1.236, -7.988, 8.474], [-0.01, -1.451, 8.503], [-3.926, -2.427, 10.184], [-2.444, -8.422, 10.198], [-3.291, -5.429, 10.223], [-1.452, -1.924, 10.286], [-0.684, -4.624, 10.32], [0.135, -7.556, 10.34], [-1.588, -6.507, 11.183], [-3.198, -0.68, 11.226], [-2.392, -3.64, 11.227], [1.874, -7.01, 11.747], [1.047, -4.067, 11.759], [0.228, -1.19, 11.766], [-0.685, -3.055, 12.549], [0.138, -5.959, 12.553], [-1.523, -0.148, 12.557], [-1.472, -8.063, 12.77], [-3.13, -2.251, 12.772], [-2.315, -5.169, 12.775], [1.821, -7.028, 13.562], [0.988, -4.118, 13.566], [0.158, -1.216, 13.566], [0.244, -7.514, 14.16], [-0.593, -4.605, 14.16], [-1.425, -1.701, 14.161], [-1.492, -6.47, 14.963], [-2.33, -3.563, 14.967], [-3.166, -0.653, 14.964], [1.935, -8.579, 15.158], [1.093, -5.671, 15.162], [0.258, -2.764, 15.162], [0.198, -7.533, 15.962], [-0.642, -4.627, 15.963], [-1.48, -1.721, 15.962], [-1.385, -8.021, 16.559], [-2.224, -5.115, 16.56], [-3.064, -2.206, 16.56], [1.915, -6.976, 17.359], [1.074, -4.069, 17.363], [0.233, -1.162, 17.359], [-2.215, -0.363, 17.554], [-0.534, -6.178, 17.558], [-1.379, -3.273, 17.557], [-1.434, -8.044, 18.361], [-2.272, -5.135, 18.363], [-3.12, -2.226, 18.361], [2.02, -8.531, 18.955], [1.188, -5.62, 18.961], [0.334, -2.711, 18.956]]}, "structure_relaxed_in_r2scan": {"lattice_angstrom": [[-5.035, 0.0, 0.0], [2.518, -8.722, 0.0], [0.426, 1.835, 34.629]], "species": ["V", "V", "V", "V", "V", "V", "B", "B", "B", "B", "B", "B", "V", "V", "V", "V", "V", "V", "C", "C", "C", "C", "C", "C", "C", "C", "C", "C", "C", "C", "C", "C", "C", "C", "C", "C", "C", "C", "C", "C", "C", "C", "C", "C", "C", "C", "C", "C", "C", "C", "C", "C", "C", "C", "C", "C", "C", "C", "C", "C", "C", "C", "C", "C", "C", "C", "C", "C", "C", "C", "C", "C", "C", "C", "C", "C", "C", "C", "C", "C", "C", "C", "C", "C", "C", "C", "C", "C", "C", "C", "C", "C", "C", "C", "C", "C", "C", "C", "C", "C", "C", "C", "C", "C", "C", "C", "C", "C", "C", "C", "C", "C", "C", "C", "C", "C", "C", "C", "C", "C", "C", "C", "C", "C", "C", "C", "C", "C", "C", "C", "C", "C", "C", "C", "C", "C", "C", "C", "C", "C", "C", "C", "C", "C", "C", "C", "C", "C", "C", "C", "C", "C", "C", "C", "C", "C", "C", "C", "C", "C", "C", "C", "C", "C", "C", "C", "C", "C", "C", "C", "C", "C", "C", "C", "C", "C", "C", "C", "V", "V", "V", "V", "V", "V", "B", "B", "B", "B", "B", "B", "V", "V", "V", "V", "V", "V", "B", "B", "B", "B", "B", "B", "V", "V", "V", "V", "V", "V", "B", "B", "B", "B", "B", "B", "V", "V", "V", "V", "V", "V", "B", "B", "B", "B", "B", "B"], "cartesian_positions_angstrom": [[-2.682, -0.61, -14.852], [-1.868, -3.52, -14.859], [-1.012, -6.434, -14.85], [1.58, -5.632, -14.647], [2.439, -8.544, -14.644], [0.742, -2.729, -14.637], [-0.186, -4.587, -13.857], [-0.987, -1.714, -13.84], [0.693, -7.486, -13.83], [-1.804, -5.073, -13.313], [-2.598, -2.14, -13.308], [-0.887, -7.987, -13.272], [-2.6, -6.894, -12.429], [-4.284, -1.083, -12.377], [-3.531, -3.889, -12.399], [-1.68, -0.348, -12.334], [-0.066, -6.095, -12.305], [-1.036, -3.318, -12.276], [0.028, -4.361, -10.577], [2.494, -8.72, -10.55], [-1.282, -6.552, -10.558], [1.253, -6.555, -10.549], [-2.508, -4.328, -10.542], [-3.781, -2.181, -10.524], [-1.254, -2.147, -10.508], [-0.034, -8.734, -10.498], [-2.52, -5.798, -10.068], [-0.006, -5.817, -10.063], [-3.765, -3.623, -10.038], [-1.251, -3.618, -10.051], [-0.005, -1.451, -10.018], [-1.277, -7.995, -10.052], [1.236, -7.999, -10.029], [-2.53, -1.456, -10.018], [-2.521, -5.81, -8.492], [-0.003, -5.818, -8.489], [-3.776, -3.638, -8.473], [-1.27, -7.993, -8.482], [-1.248, -3.638, -8.478], [1.255, -7.996, -8.472], [0.005, -1.447, -8.46], [-2.52, -1.462, -8.462], [1.258, -5.091, -7.975], [-2.523, -7.265, -7.97], [-0.006, -7.27, -7.973], [-1.259, -5.092, -7.978], [0.004, -2.906, -7.969], [-2.515, -2.913, -7.968], [-3.776, -0.723, -7.961], [-1.261, -0.727, -7.961], [-2.52, -7.268, -6.423], [-0.003, -7.269, -6.423], [1.256, -5.086, -6.424], [-2.516, -2.911, -6.423], [-3.777, -0.728, -6.421], [-1.257, -5.086, -6.425], [0.002, -2.905, -6.423], [-1.259, -0.731, -6.42], [-0.0, -4.357, -5.909], [-1.26, -6.54, -5.915], [-1.259, -2.184, -5.906], [-3.775, -2.182, -5.907], [-2.517, -4.362, -5.911], [-2.519, -8.724, -5.909], [-0.001, -8.725, -5.912], [1.258, -6.54, -5.915], [0.001, -4.364, -4.365], [-1.259, -2.181, -4.364], [-2.518, 0.004, -4.37], [-5.036, 0.001, -4.368], [-3.775, -2.18, -4.365], [-2.518, -4.364, -4.368], [1.259, -6.542, -4.371], [-1.259, -6.542, -4.371], [-0.0, -1.453, -3.854], [1.259, -7.995, -3.854], [0.0, -5.818, -3.855], [-2.517, -1.45, -3.855], [-1.259, -7.995, -3.854], [-2.517, -5.817, -3.855], [-3.776, -3.634, -3.855], [-1.259, -3.636, -3.855], [0.0, -1.454, -2.313], [1.259, -7.995, -2.313], [0.0, -5.814, -2.313], [-2.518, -1.454, -2.313], [-1.259, -7.995, -2.313], [-2.518, -5.814, -2.313], [-3.777, -3.634, -2.313], [-1.259, -3.634, -2.313], [-3.777, -0.727, -1.799], [-2.518, -7.268, -1.799], [1.259, -5.088, -1.799], [-1.259, -0.727, -1.799], [0.0, -7.268, -1.799], [-1.259, -5.088, -1.799], [-2.518, -2.907, -1.799], [0.0, -2.907, -1.799], [-3.777, -0.727, -0.257], [-2.518, -7.268, -0.257], [1.259, -5.088, -0.257], [-1.259, -0.727, -0.257], [0.0, -7.268, -0.257], [-1.259, -5.088, -0.257], [-2.518, -2.907, -0.257], [0.0, -2.907, -0.257], [-2.518, 0.0, 0.257], [-1.259, -6.541, 0.257], [-2.518, -4.361, 0.257], [0.0, 0.0, 0.257], [1.259, -6.541, 0.257], [0.0, -4.361, 0.257], [-1.259, -2.18, 0.257], [-3.777, -2.18, 0.257], [-2.518, 0.0, 1.799], [-1.259, -6.541, 1.799], [-2.518, -4.361, 1.799], [0.0, 0.0, 1.799], [1.259, -6.541, 1.799], [0.0, -4.361, 1.799], [-1.259, -2.18, 1.799], [-3.777, -2.18, 1.799], [1.259, -7.995, 2.313], [0.0, -5.814, 2.313], [-1.259, -3.634, 2.313], [-1.259, -7.995, 2.313], [-2.518, -5.814, 2.313], [-3.777, -3.634, 2.313], [0.0, -1.454, 2.313], [-2.518, -1.454, 2.313], [1.263, -7.993, 3.857], [0.001, -5.813, 3.854], [-1.26, -3.633, 3.854], [-1.256, -7.994, 3.857], [-2.516, -5.814, 3.854], [-3.778, -3.634, 3.853], [0.0, -1.453, 3.857], [-2.517, -1.453, 3.857], [1.26, -5.088, 4.366], [-2.521, -2.904, 4.366], [-3.776, -0.726, 4.369], [0.004, -7.268, 4.369], [-0.001, -2.906, 4.365], [-1.259, -5.088, 4.365], [-2.513, -7.268, 4.372], [-1.257, -0.724, 4.369], [1.261, -5.086, 5.906], [-1.258, -5.088, 5.905], [-2.522, -2.902, 5.911], [-0.006, -2.908, 5.911], [0.006, -7.269, 5.916], [-3.774, -0.725, 5.921], [-2.509, -7.267, 5.921], [-1.257, -0.725, 5.92], [-2.516, -4.351, 6.407], [-0.005, -4.366, 6.406], [1.266, -6.538, 6.417], [-1.245, -6.539, 6.426], [-3.79, -2.179, 6.422], [-2.514, -0.003, 6.435], [-1.261, -2.178, 6.418], [-2.513, -8.721, 6.432], [-2.505, -4.358, 7.963], [1.282, -6.538, 7.973], [0.006, -4.364, 7.964], [-1.24, -6.542, 7.997], [-3.784, -2.196, 7.995], [-2.515, -0.017, 8.011], [-1.271, -2.192, 7.982], [-5.029, 0.003, 8.007], [-2.483, -5.802, 8.442], [-3.782, -3.667, 8.452], [1.265, -7.982, 8.493], [-1.254, -3.634, 8.468], [0.024, -5.816, 8.494], [-2.527, -1.487, 8.486], [-1.235, -7.985, 8.502], [-0.028, -1.453, 8.521], [-3.999, -2.497, 10.22], [-2.45, -8.442, 10.249], [-3.354, -5.47, 10.279], [-1.504, -1.927, 10.343], [-0.75, -4.731, 10.322], [0.084, -7.644, 10.374], [-1.629, -6.55, 11.216], [-3.23, -0.742, 11.258], [-2.437, -3.675, 11.252], [1.827, -7.051, 11.775], [0.988, -4.101, 11.784], [0.187, -1.228, 11.802], [-0.741, -3.086, 12.581], [0.08, -5.992, 12.588], [-1.579, -0.182, 12.592], [-1.504, -8.103, 12.795], [-3.166, -2.294, 12.803], [-2.352, -5.205, 12.797], [1.781, -7.064, 13.586], [0.943, -4.154, 13.59], [0.117, -1.25, 13.595], [0.208, -7.546, 14.192], [-0.635, -4.635, 14.191], [-1.463, -1.73, 14.196], [-1.535, -6.497, 14.988], [-2.374, -3.588, 14.991], [-3.209, -0.683, 14.995], [1.908, -8.606, 15.184], [1.066, -5.701, 15.186], [0.231, -2.795, 15.186], [0.166, -7.562, 15.984], [-0.674, -4.655, 15.984], [-1.512, -1.748, 15.986], [-1.415, -8.045, 16.59], [-2.256, -5.138, 16.59], [-3.095, -2.23, 16.588], [1.881, -6.999, 17.387], [1.038, -4.094, 17.39], [0.198, -1.183, 17.387], [-2.233, -0.39, 17.583], [-0.555, -6.203, 17.586], [-1.398, -3.295, 17.579], [-1.455, -8.066, 18.383], [-2.298, -5.154, 18.382], [-3.145, -2.248, 18.378], [2.003, -8.546, 18.984], [1.165, -5.636, 18.987], [0.311, -2.729, 18.979]]}}, {"contact_face": "(010)", "contact_strains_percent": [3.4, -1.2], "area_angstrom2": 27.4, "formula": "C90B24V24", "electron_barrier_eV": 3.87, "hole_barrier_eV": 1.43, "interface_energy_J_per_m2": 4.14, "k_mesh": [6, 4, 1], "largest_force_eV_per_angstrom": 0.308, "relaxation_settled": true, "thickest_mixed_layer_angstrom": 0.0, "contact_atoms": 48, "contact_atoms_over_3.6_angstrom_from_the_semiconductors": 33, "structure_from_the_learned_potential": {"lattice_angstrom": [[0.0, 4.361, 0.0], [-6.294, -2.18, 0.0], [1.026, 0.223, 35.007]], "species": ["V", "V", "V", "B", "B", "B", "B", "B", "B", "V", "V", "V", "C", "C", "C", "C", "C", "C", "C", "C", "C", "C", "C", "C", "C", "C", "C", "C", "C", "C", "C", "C", "C", "C", "C", "C", "C", "C", "C", "C", "C", "C", "C", "C", "C", "C", "C", "C", "C", "C", "C", "C", "C", "C", "C", "C", "C", "C", "C", "C", "C", "C", "C", "C", "C", "C", "C", "C", "C", "C", "C", "C", "C", "C", "C", "C", "C", "C", "C", "C", "C", "C", "C", "C", "C", "C", "C", "C", "C", "C", "C", "C", "C", "C", "C", "C", "C", "C", "C", "C", "C", "C", "V", "V", "V", "B", "B", "B", "B", "B", "B", "V", "V", "V", "V", "V", "V", "B", "B", "B", "B", "B", "B", "V", "V", "V", "V", "V", "V", "B", "B", "B", "B", "B", "B", "V", "V", "V"], "cartesian_positions_angstrom": [[-0.844, 0.632, -12.687], [-5.04, 0.631, -12.676], [-2.947, 2.812, -12.674], [-5.043, -1.542, -11.99], [-0.846, 2.804, -11.987], [-2.941, 0.629, -11.975], [-6.083, 1.704, -11.089], [-1.904, 1.718, -11.075], [-3.995, -0.442, -11.067], [-1.84, -0.475, -10.262], [-4.005, 1.749, -10.251], [-6.131, -0.525, -10.234], [-1.256, 0.721, -8.48], [-5.031, -1.449, -8.471], [-2.557, 2.91, -8.464], [-0.01, 2.877, -8.451], [-3.764, 0.731, -8.43], [-1.263, 3.621, -8.01], [-5.046, 1.451, -7.993], [-0.006, 1.43, -7.991], [-3.79, -0.712, -7.976], [-2.514, 1.461, -7.981], [-3.788, -0.717, -6.415], [-1.268, 3.638, -6.421], [-5.037, 1.472, -6.411], [0.002, 1.454, -6.413], [-2.51, 1.459, -6.414], [-0.008, 0.007, -5.914], [-2.522, 0.003, -5.907], [-1.257, 2.186, -5.914], [-3.771, 2.191, -5.908], [-5.042, 0.014, -5.911], [-2.521, 0.004, -4.362], [-1.258, 2.184, -4.367], [-6.301, 2.184, -4.365], [-5.039, 0.006, -4.365], [-3.779, 2.186, -4.363], [-5.042, -1.449, -3.854], [-2.517, 2.912, -3.852], [-3.78, 0.732, -3.852], [-0.003, 2.912, -3.852], [-1.264, 0.73, -3.852], [-5.036, -1.454, -2.313], [-2.518, 2.907, -2.313], [-3.777, 0.727, -2.313], [0.0, 2.907, -2.313], [-1.259, 0.727, -2.313], [-3.777, -0.727, -1.799], [-1.259, 3.634, -1.799], [-2.518, 1.454, -1.799], [-5.036, 1.454, -1.799], [0.0, 1.454, -1.799], [-3.777, -0.727, -0.257], [-1.259, 3.634, -0.257], [-2.518, 1.454, -0.257], [-5.036, 1.454, -0.257], [0.0, 1.454, -0.257], [-2.518, 0.0, 0.257], [0.0, 4.361, 0.257], [-1.259, 2.18, 0.257], [-3.777, 2.18, 0.257], [-5.036, 0.0, 0.257], [-2.518, 0.0, 1.799], [0.0, 4.361, 1.799], [-1.259, 2.18, 1.799], [-3.777, 2.18, 1.799], [-5.036, 0.0, 1.799], [-1.259, 0.727, 2.313], [-5.036, -1.454, 2.313], [0.0, 2.907, 2.313], [-2.518, 2.907, 2.313], [-3.777, 0.727, 2.313], [-1.261, 0.726, 3.852], [-5.041, -1.451, 3.852], [-0.006, 2.906, 3.854], [-2.524, 2.906, 3.852], [-3.785, 0.728, 3.851], [-3.781, -0.725, 4.368], [-2.52, 1.45, 4.36], [-5.042, 1.455, 4.361], [-1.266, 3.634, 4.36], [-0.006, 1.453, 4.369], [-3.782, -0.725, 5.913], [-2.523, 1.453, 5.91], [-5.044, 1.462, 5.905], [-0.006, 1.457, 5.914], [-1.266, 3.636, 5.91], [-3.777, 2.18, 6.412], [-1.262, 2.186, 6.414], [-5.042, 0.007, 6.412], [-2.526, 0.002, 6.415], [-0.013, 4.361, 6.414], [-3.77, 2.191, 7.983], [-5.036, -0.001, 7.978], [-0.01, 0.009, 7.99], [-2.522, 0.022, 7.999], [-1.258, 2.207, 8.0], [-5.034, -1.45, 8.42], [-1.276, 0.752, 8.464], [-3.798, 0.736, 8.466], [-2.506, 2.929, 8.467], [-6.275, 0.734, 8.471], [-0.935, 1.99, 10.245], [-2.896, -0.192, 10.242], [-5.068, 1.912, 10.263], [-5.063, -0.26, 11.062], [-2.979, 1.956, 11.081], [-0.858, -0.228, 11.084], [-6.116, -1.322, 11.976], [-4.016, 0.841, 11.979], [-1.916, 3.034, 11.997], [-4.016, -1.33, 12.673], [-6.113, 0.849, 12.676], [-1.921, 0.85, 12.682], [-1.918, 3.034, 14.331], [-6.113, -1.329, 14.328], [-4.017, 0.853, 14.328], [-1.918, 0.852, 15.003], [-6.114, 0.853, 15.002], [-4.017, -1.329, 15.002], [-0.868, 1.942, 16.005], [-5.065, 1.943, 16.005], [-2.968, -0.238, 16.005], [-0.869, -0.238, 16.678], [-5.066, -0.237, 16.678], [-2.968, 1.943, 16.678], [-0.869, 1.944, 18.328], [-5.065, 1.944, 18.327], [-2.967, -0.236, 18.327], [-0.87, -0.236, 19.0], [-5.065, -0.236, 18.999], [-2.967, 1.944, 18.999], [-6.114, -1.327, 20.001], [-4.016, 0.854, 20.002], [-1.918, 3.034, 20.003], [-6.115, 0.854, 20.675], [-4.016, -1.326, 20.676], [-1.919, 0.855, 20.678]]}, "structure_relaxed_in_r2scan": {"lattice_angstrom": [[0.0, 4.361, 0.0], [-6.294, -2.18, 0.0], [1.002, 0.202, 35.0]], "species": ["V", "V", "V", "B", "B", "B", "B", "B", "B", "V", "V", "V", "C", "C", "C", "C", "C", "C", "C", "C", "C", "C", "C", "C", "C", "C", "C", "C", "C", "C", "C", "C", "C", "C", "C", "C", "C", "C", "C", "C", "C", "C", "C", "C", "C", "C", "C", "C", "C", "C", "C", "C", "C", "C", "C", "C", "C", "C", "C", "C", "C", "C", "C", "C", "C", "C", "C", "C", "C", "C", "C", "C", "C", "C", "C", "C", "C", "C", "C", "C", "C", "C", "C", "C", "C", "C", "C", "C", "C", "C", "C", "C", "C", "C", "C", "C", "C", "C", "C", "C", "C", "C", "V", "V", "V", "B", "B", "B", "B", "B", "B", "V", "V", "V", "V", "V", "V", "B", "B", "B", "B", "B", "B", "V", "V", "V", "V", "V", "V", "B", "B", "B", "B", "B", "B", "V", "V", "V"], "cartesian_positions_angstrom": [[-0.812, 0.627, -12.683], [-5.006, 0.634, -12.679], [-2.914, 2.816, -12.676], [-5.014, -1.542, -11.99], [-0.812, 2.801, -11.981], [-2.91, 0.627, -11.974], [-6.049, 1.689, -11.086], [-1.869, 1.712, -11.079], [-3.963, -0.434, -11.062], [-1.811, -0.491, -10.274], [-3.967, 1.753, -10.276], [-6.098, -0.54, -10.247], [-1.239, 0.711, -8.48], [-5.009, -1.458, -8.483], [-2.535, 2.9, -8.478], [0.014, 2.876, -8.46], [-3.75, 0.719, -8.449], [-1.239, 3.612, -8.004], [-5.026, 1.439, -8.002], [0.013, 1.43, -7.99], [-3.768, -0.726, -7.988], [-2.497, 1.448, -7.995], [-3.771, -0.723, -6.42], [-1.254, 3.627, -6.412], [-5.028, 1.46, -6.425], [0.014, 1.448, -6.413], [-2.505, 1.455, -6.425], [0.01, -0.001, -5.917], [-2.51, 0.002, -5.913], [-1.251, 2.171, -5.914], [-3.766, 2.182, -5.918], [-5.026, 0.006, -5.917], [-2.509, -0.005, -4.364], [-1.248, 2.178, -4.365], [-6.29, 2.176, -4.367], [-5.024, 0.002, -4.368], [-3.771, 2.184, -4.369], [-5.032, -1.451, -3.856], [-2.507, 2.903, -3.854], [-3.765, 0.729, -3.857], [0.009, 2.904, -3.854], [-1.252, 0.724, -3.854], [-5.036, -1.454, -2.313], [-2.518, 2.907, -2.313], [-3.777, 0.727, -2.313], [0.0, 2.907, -2.313], [-1.259, 0.727, -2.313], [-3.777, -0.727, -1.799], [-1.259, 3.634, -1.799], [-2.518, 1.454, -1.799], [-5.036, 1.454, -1.799], [0.0, 1.454, -1.799], [-3.777, -0.727, -0.257], [-1.259, 3.634, -0.257], [-2.518, 1.454, -0.257], [-5.036, 1.454, -0.257], [0.0, 1.454, -0.257], [-2.518, 0.0, 0.257], [0.0, 4.361, 0.257], [-1.259, 2.18, 0.257], [-3.777, 2.18, 0.257], [-5.036, 0.0, 0.257], [-2.518, 0.0, 1.799], [0.0, 4.361, 1.799], [-1.259, 2.18, 1.799], [-3.777, 2.18, 1.799], [-5.036, 0.0, 1.799], [-1.259, 0.727, 2.313], [-5.036, -1.454, 2.313], [0.0, 2.907, 2.313], [-2.518, 2.907, 2.313], [-3.777, 0.727, 2.313], [-1.258, 0.726, 3.853], [-5.034, -1.453, 3.859], [-0.008, 2.904, 3.857], [-2.521, 2.904, 3.852], [-3.778, 0.731, 3.856], [-3.773, -0.723, 4.37], [-2.514, 1.452, 4.362], [-5.041, 1.451, 4.368], [-1.267, 3.634, 4.363], [-0.002, 1.452, 4.371], [-3.78, -0.731, 5.918], [-2.517, 1.451, 5.909], [-5.033, 1.45, 5.919], [-0.001, 1.444, 5.921], [-1.261, 3.632, 5.911], [-3.767, 2.175, 6.422], [-1.257, 2.182, 6.411], [-5.039, -0.006, 6.425], [-2.522, 0.0, 6.412], [-0.007, 4.349, 6.424], [-3.768, 2.183, 7.993], [-5.033, -0.012, 7.994], [-0.004, 0.002, 8.001], [-2.516, 0.012, 7.994], [-1.255, 2.194, 7.996], [-5.03, -1.458, 8.446], [-1.265, 0.74, 8.468], [-3.797, 0.727, 8.479], [-2.508, 2.919, 8.466], [-6.269, 0.724, 8.484], [-0.922, 1.989, 10.256], [-2.9, -0.2, 10.255], [-5.075, 1.877, 10.282], [-5.052, -0.294, 11.054], [-2.978, 1.944, 11.086], [-0.868, -0.24, 11.079], [-6.114, -1.344, 11.963], [-4.011, 0.818, 11.982], [-1.919, 3.018, 11.992], [-4.017, -1.355, 12.679], [-6.111, 0.827, 12.668], [-1.918, 0.832, 12.678], [-1.91, 3.013, 14.335], [-6.11, -1.349, 14.33], [-4.011, 0.833, 14.328], [-1.912, 0.832, 15.006], [-6.109, 0.832, 15.004], [-4.011, -1.348, 15.007], [-0.864, 1.922, 15.998], [-5.06, 1.92, 16.001], [-2.962, -0.256, 16.0], [-0.864, -0.257, 16.674], [-5.061, -0.26, 16.674], [-2.962, 1.923, 16.672], [-0.864, 1.922, 18.324], [-5.061, 1.92, 18.324], [-2.962, -0.258, 18.324], [-0.865, -0.259, 18.998], [-5.06, -0.26, 18.999], [-2.962, 1.923, 18.997], [-6.11, -1.349, 19.991], [-4.012, 0.832, 19.993], [-1.914, 3.012, 19.992], [-6.112, 0.832, 20.665], [-4.012, -1.35, 20.671], [-1.913, 0.832, 20.665]]}}, {"contact_face": "(021)", "contact_strains_percent": [1.2, -4.1], "area_angstrom2": 43.9, "formula": "C162B30V36", "electron_barrier_eV": 4.35, "hole_barrier_eV": 0.95, "interface_energy_J_per_m2": 4.09, "k_mesh": [4, 4, 1], "largest_force_eV_per_angstrom": 0.26, "relaxation_settled": true, "thickest_mixed_layer_angstrom": 0.0, "contact_atoms": 66, "contact_atoms_over_3.6_angstrom_from_the_semiconductors": 38, "structure_from_the_learned_potential": {"lattice_angstrom": [[-1.259, 6.541, 0.0], [-6.294, -2.18, 0.0], [-1.111, -1.948, 34.953]], "species": ["V", "V", "V", "V", "V", "V", "B", "B", "B", "B", "B", "B", "V", "V", "V", "V", "V", "V", "C", "C", "C", "C", "C", "C", "C", "C", "C", "C", "C", "C", "C", "C", "C", "C", "C", "C", "C", "C", "C", "C", "C", "C", "C", "C", "C", "C", "C", "C", "C", "C", "C", "C", "C", "C", "C", "C", "C", "C", "C", "C", "C", "C", "C", "C", "C", "C", "C", "C", "C", "C", "C", "C", "C", "C", "C", "C", "C", "C", "C", "C", "C", "C", "C", "C", "C", "C", "C", "C", "C", "C", "C", "C", "C", "C", "C", "C", "C", "C", "C", "C", "C", "C", "C", "C", "C", "C", "C", "C", "C", "C", "C", "C", "C", "C", "C", "C", "C", "C", "C", "C", "C", "C", "C", "C", "C", "C", "C", "C", "C", "C", "C", "C", "C", "C", "C", "C", "C", "C", "C", "C", "C", "C", "C", "C", "C", "C", "C", "C", "C", "C", "C", "C", "C", "C", "C", "C", "C", "C", "C", "C", "C", "C", "C", "C", "C", "C", "C", "C", "C", "C", "C", "C", "C", "C", "C", "C", "C", "C", "C", "C", "V", "V", "V", "V", "V", "V", "B", "B", "B", "B", "B", "B", "V", "V", "V", "V", "V", "V", "B", "B", "B", "B", "B", "B", "V", "V", "V", "V", "V", "V", "B", "B", "B", "B", "B", "B", "V", "V", "V", "V", "V", "V", "B", "B", "B", "B", "B", "B"], "cartesian_positions_angstrom": [[-3.707, 4.516, -15.05], [-1.182, 3.056, -15.027], [-4.944, -0.568, -15.004], [-1.328, 5.725, -14.785], [-5.107, 2.062, -14.778], [-2.582, 0.622, -14.774], [-3.147, 2.595, -14.051], [-5.632, 4.069, -13.993], [-0.567, 1.172, -13.966], [-2.331, 4.108, -13.469], [-3.481, -1.015, -13.434], [-6.021, 0.461, -13.404], [-6.629, 2.403, -12.668], [-1.5, -0.408, -12.609], [-1.711, 2.237, -12.488], [-4.0, 0.857, -12.42], [-4.268, 3.537, -12.416], [-5.334, -1.416, -12.313], [-2.312, 4.227, -11.937], [-2.511, 0.005, -10.583], [-5.037, -0.0, -10.563], [-3.764, 2.195, -10.559], [-5.039, 4.365, -10.554], [-6.301, 2.185, -10.544], [-1.288, 6.531, -10.538], [-1.258, 2.186, -10.491], [-2.495, 4.345, -10.483], [-3.771, 0.726, -10.102], [-5.037, -1.457, -10.072], [-5.039, 2.91, -10.063], [-3.785, 5.1, -10.049], [-6.289, 0.732, -10.051], [-1.269, 0.73, -10.031], [-1.244, 5.094, -9.998], [-2.513, 2.893, -9.976], [-3.778, 0.731, -8.503], [-3.778, 5.088, -8.482], [-5.021, 2.909, -8.482], [-6.287, 0.73, -8.479], [-5.036, -1.459, -8.483], [-1.266, 0.72, -8.469], [-1.263, 5.091, -8.461], [-2.521, 2.903, -8.451], [-3.773, -0.721, -7.981], [-5.029, 1.452, -7.979], [-2.524, 1.447, -7.965], [-6.295, -0.73, -7.978], [-3.775, 3.638, -7.959], [-1.254, 3.634, -7.958], [-6.289, 3.626, -7.973], [-2.528, 5.817, -7.96], [-2.519, 1.456, -6.424], [-3.776, -0.724, -6.422], [-5.03, 1.452, -6.428], [-1.257, 3.63, -6.421], [-3.779, 3.638, -6.42], [-6.294, -0.73, -6.425], [-6.298, 3.628, -6.426], [-2.512, 5.816, -6.423], [-6.292, 2.173, -5.909], [-5.042, 4.358, -5.913], [-5.036, -0.002, -5.915], [-1.258, 2.179, -5.908], [-2.514, 0.004, -5.914], [-3.777, 2.182, -5.909], [-6.291, -2.18, -5.904], [-2.516, 4.362, -5.912], [-6.292, 2.177, -4.37], [-5.033, 4.365, -4.37], [-1.262, 2.181, -4.368], [-3.782, 2.185, -4.371], [-2.515, -0.004, -4.372], [-5.037, 0.005, -4.375], [-2.516, 4.359, -4.372], [-7.553, 4.358, -4.367], [-5.037, -1.45, -3.856], [-6.295, 0.726, -3.851], [-3.772, 5.086, -3.85], [-3.776, 0.729, -3.856], [-5.041, 2.909, -3.854], [-1.256, 5.084, -3.857], [-1.257, 0.726, -3.853], [-2.524, 2.907, -3.852], [-5.036, -1.454, -2.313], [-6.294, 0.727, -2.313], [-3.777, 5.088, -2.313], [-3.777, 0.727, -2.313], [-5.036, 2.907, -2.313], [-1.259, 5.088, -2.313], [-1.259, 0.727, -2.313], [-2.518, 2.907, -2.313], [-3.777, -0.727, -1.799], [-5.036, 1.454, -1.799], [-2.518, 5.814, -1.799], [-2.518, 1.454, -1.799], [-3.777, 3.634, -1.799], [-6.294, 3.634, -1.799], [-6.294, -0.727, -1.799], [-1.259, 3.634, -1.799], [-3.777, -0.727, -0.257], [-5.036, 1.454, -0.257], [-2.518, 5.814, -0.257], [-2.518, 1.454, -0.257], [-3.777, 3.634, -0.257], [-6.294, 3.634, -0.257], [-6.294, -0.727, -0.257], [-1.259, 3.634, -0.257], [-2.518, 0.0, 0.257], [-3.777, 2.18, 0.257], [-6.294, -2.18, 0.257], [-1.259, 2.18, 0.257], [-2.518, 4.361, 0.257], [-5.036, 4.361, 0.257], [-5.036, 0.0, 0.257], [-6.294, 2.18, 0.257], [-2.518, 0.0, 1.799], [-3.777, 2.18, 1.799], [-6.294, -2.18, 1.799], [-1.259, 2.18, 1.799], [-2.518, 4.361, 1.799], [-5.036, 4.361, 1.799], [-5.036, 0.0, 1.799], [-6.294, 2.18, 1.799], [-1.259, 0.727, 2.313], [-2.518, 2.907, 2.313], [-5.036, -1.454, 2.313], [-6.294, 0.727, 2.313], [-1.259, 5.088, 2.313], [-3.777, 5.088, 2.313], [-3.777, 0.727, 2.313], [-5.036, 2.907, 2.313], [-1.259, 0.728, 3.85], [-2.517, 2.909, 3.854], [-5.034, -1.455, 3.859], [-6.291, 0.722, 3.855], [-1.257, 5.087, 3.858], [-3.775, 5.088, 3.851], [-3.778, 0.724, 3.85], [-5.041, 2.909, 3.857], [-1.254, 3.63, 4.368], [-5.034, 1.451, 4.365], [-3.775, -0.727, 4.364], [-2.518, 1.452, 4.36], [-3.782, 3.638, 4.368], [-2.517, 5.819, 4.364], [-6.298, 3.636, 4.376], [-6.294, -0.733, 4.368], [-1.256, 3.627, 5.904], [-2.514, 1.453, 5.901], [-3.779, 3.636, 5.902], [-2.511, 5.819, 5.908], [-5.041, 1.45, 5.91], [-3.769, -0.726, 5.915], [-6.296, 3.628, 5.925], [-6.296, -0.732, 5.92], [-2.511, 4.364, 6.395], [-3.782, 2.178, 6.403], [-2.509, 0.009, 6.421], [-6.304, 2.171, 6.42], [-5.042, 4.357, 6.425], [-1.255, 2.178, 6.428], [-5.031, -0.004, 6.427], [-6.29, -2.182, 6.436], [-2.526, 4.376, 7.924], [-3.788, 2.172, 7.941], [-2.508, -0.005, 7.984], [-1.253, 2.174, 8.0], [-5.036, 4.357, 7.999], [-6.284, 2.18, 8.001], [-5.032, 0.0, 8.021], [-1.263, 6.545, 8.043], [-2.546, 2.926, 8.433], [-3.777, 5.082, 8.441], [-3.747, 0.736, 8.482], [-5.022, 2.899, 8.485], [-1.269, 5.071, 8.498], [-6.287, 0.725, 8.499], [-5.032, -1.457, 8.507], [-1.267, 0.721, 8.527], [-2.731, 3.042, 9.885], [-4.737, -0.04, 10.259], [-7.332, 4.229, 10.361], [-0.774, 3.725, 10.363], [-3.331, 5.026, 10.434], [-2.278, 1.129, 10.55], [-4.704, 2.681, 10.606], [-5.312, 4.624, 11.348], [-6.593, -0.441, 11.378], [-2.707, 3.154, 11.416], [-3.211, -0.446, 11.913], [-5.7, 1.016, 11.938], [-1.893, 4.67, 11.997], [-1.198, 0.104, 12.718], [-6.227, 3.024, 12.721], [-3.71, 1.541, 12.731], [-5.13, -0.887, 12.948], [-3.857, 4.21, 12.971], [-1.331, 2.75, 12.998], [-5.647, 1.11, 13.744], [-3.14, -0.355, 13.74], [-1.869, 4.744, 13.761], [-4.799, 2.574, 14.347], [-2.288, 1.115, 14.35], [-7.318, 4.034, 14.348], [-6.593, -0.528, 15.137], [-5.336, 4.561, 15.137], [-2.814, 3.104, 15.14], [-2.968, 5.754, 15.361], [-6.74, 2.123, 15.365], [-4.228, 0.663, 15.364], [-4.757, 2.65, 16.147], [-2.242, 1.195, 16.149], [-7.277, 4.105, 16.148], [-3.908, 4.123, 16.75], [-1.393, 2.667, 16.752], [-5.167, -0.968, 16.75], [-5.704, 1.015, 17.533], [-3.182, -0.436, 17.537], [-1.922, 4.655, 17.535], [-0.814, 0.757, 17.761], [-5.851, 3.666, 17.761], [-3.336, 2.214, 17.758], [-3.862, 4.202, 18.548], [-1.351, 2.744, 18.551], [-5.126, -0.897, 18.55], [-3.01, 5.672, 19.159], [-6.797, 2.027, 19.154], [-4.281, 0.573, 19.137]]}, "structure_relaxed_in_r2scan": {"lattice_angstrom": [[-1.259, 6.541, 0.0], [-6.294, -2.18, 0.0], [-1.06, -1.902, 34.934]], "species": ["V", "V", "V", "V", "V", "V", "B", "B", "B", "B", "B", "B", "V", "V", "V", "V", "V", "V", "C", "C", "C", "C", "C", "C", "C", "C", "C", "C", "C", "C", "C", "C", "C", "C", "C", "C", "C", "C", "C", "C", "C", "C", "C", "C", "C", "C", "C", "C", "C", "C", "C", "C", "C", "C", "C", "C", "C", "C", "C", "C", "C", "C", "C", "C", "C", "C", "C", "C", "C", "C", "C", "C", "C", "C", "C", "C", "C", "C", "C", "C", "C", "C", "C", "C", "C", "C", "C", "C", "C", "C", "C", "C", "C", "C", "C", "C", "C", "C", "C", "C", "C", "C", "C", "C", "C", "C", "C", "C", "C", "C", "C", "C", "C", "C", "C", "C", "C", "C", "C", "C", "C", "C", "C", "C", "C", "C", "C", "C", "C", "C", "C", "C", "C", "C", "C", "C", "C", "C", "C", "C", "C", "C", "C", "C", "C", "C", "C", "C", "C", "C", "C", "C", "C", "C", "C", "C", "C", "C", "C", "C", "C", "C", "C", "C", "C", "C", "C", "C", "C", "C", "C", "C", "C", "C", "C", "C", "C", "C", "C", "C", "V", "V", "V", "V", "V", "V", "B", "B", "B", "B", "B", "B", "V", "V", "V", "V", "V", "V", "B", "B", "B", "B", "B", "B", "V", "V", "V", "V", "V", "V", "B", "B", "B", "B", "B", "B", "V", "V", "V", "V", "V", "V", "B", "B", "B", "B", "B", "B"], "cartesian_positions_angstrom": [[-3.741, 4.488, -15.046], [-1.21, 3.029, -15.044], [-4.971, -0.591, -15.014], [-1.36, 5.694, -14.784], [-5.147, 2.027, -14.76], [-2.608, 0.585, -14.761], [-3.174, 2.565, -14.054], [-5.667, 4.044, -13.987], [-0.6, 1.138, -13.956], [-2.348, 4.057, -13.493], [-3.523, -1.031, -13.45], [-6.057, 0.422, -13.411], [-6.655, 2.359, -12.674], [-1.544, -0.493, -12.651], [-1.748, 2.198, -12.47], [-4.049, 0.876, -12.459], [-4.281, 3.553, -12.422], [-5.364, -1.437, -12.318], [-2.301, 4.187, -11.949], [-2.505, 0.019, -10.569], [-5.041, 0.002, -10.563], [-3.77, 2.194, -10.551], [-5.042, 4.348, -10.546], [-6.298, 2.187, -10.537], [-1.295, 6.528, -10.529], [-1.253, 2.184, -10.485], [-2.489, 4.339, -10.474], [-3.773, 0.723, -10.083], [-5.037, -1.457, -10.075], [-5.048, 2.899, -10.042], [-3.784, 5.095, -10.072], [-6.292, 0.732, -10.062], [-1.263, 0.736, -10.022], [-1.243, 5.095, -10.006], [-2.512, 2.892, -9.98], [-3.77, 0.727, -8.484], [-3.778, 5.097, -8.492], [-5.032, 2.905, -8.469], [-6.286, 0.73, -8.486], [-5.044, -1.457, -8.477], [-1.264, 0.722, -8.464], [-1.252, 5.088, -8.469], [-2.525, 2.904, -8.457], [-3.779, -0.728, -7.985], [-5.029, 1.449, -7.973], [-2.518, 1.454, -7.957], [-6.296, -0.724, -7.972], [-3.78, 3.64, -7.965], [-1.256, 3.632, -7.962], [-6.293, 3.633, -7.966], [-2.514, 5.812, -7.964], [-2.523, 1.449, -6.416], [-3.776, -0.728, -6.425], [-5.031, 1.453, -6.422], [-1.259, 3.63, -6.423], [-3.781, 3.64, -6.422], [-6.291, -0.725, -6.42], [-6.294, 3.629, -6.419], [-2.52, 5.813, -6.423], [-6.294, 2.172, -5.91], [-5.04, 4.361, -5.909], [-5.031, 0.0, -5.911], [-1.26, 2.178, -5.911], [-2.518, -0.002, -5.904], [-3.778, 2.184, -5.906], [-6.293, -2.18, -5.912], [-2.518, 4.361, -5.911], [-6.293, 2.182, -4.367], [-5.036, 4.361, -4.367], [-1.256, 2.183, -4.369], [-3.776, 2.182, -4.364], [-2.516, 0.002, -4.363], [-5.033, 0.0, -4.366], [-2.517, 4.362, -4.37], [-7.55, 4.362, -4.368], [-5.033, -1.453, -3.854], [-6.291, 0.727, -3.855], [-3.776, 5.089, -3.855], [-3.775, 0.728, -3.854], [-5.035, 2.908, -3.853], [-1.259, 5.088, -3.855], [-1.255, 0.73, -3.856], [-2.515, 2.909, -3.856], [-5.036, -1.454, -2.313], [-6.294, 0.727, -2.313], [-3.777, 5.088, -2.313], [-3.777, 0.727, -2.313], [-5.036, 2.907, -2.313], [-1.259, 5.088, -2.313], [-1.259, 0.727, -2.313], [-2.518, 2.907, -2.313], [-3.777, -0.727, -1.799], [-5.036, 1.454, -1.799], [-2.518, 5.814, -1.799], [-2.518, 1.454, -1.799], [-3.777, 3.634, -1.799], [-6.294, 3.634, -1.799], [-6.294, -0.727, -1.799], [-1.259, 3.634, -1.799], [-3.777, -0.727, -0.257], [-5.036, 1.454, -0.257], [-2.518, 5.814, -0.257], [-2.518, 1.454, -0.257], [-3.777, 3.634, -0.257], [-6.294, 3.634, -0.257], [-6.294, -0.727, -0.257], [-1.259, 3.634, -0.257], [-2.518, 0.0, 0.257], [-3.777, 2.18, 0.257], [-6.294, -2.18, 0.257], [-1.259, 2.18, 0.257], [-2.518, 4.361, 0.257], [-5.036, 4.361, 0.257], [-5.036, 0.0, 0.257], [-6.294, 2.18, 0.257], [-2.518, 0.0, 1.799], [-3.777, 2.18, 1.799], [-6.294, -2.18, 1.799], [-1.259, 2.18, 1.799], [-2.518, 4.361, 1.799], [-5.036, 4.361, 1.799], [-5.036, 0.0, 1.799], [-6.294, 2.18, 1.799], [-1.259, 0.727, 2.313], [-2.518, 2.907, 2.313], [-5.036, -1.454, 2.313], [-6.294, 0.727, 2.313], [-1.259, 5.088, 2.313], [-3.777, 5.088, 2.313], [-3.777, 0.727, 2.313], [-5.036, 2.907, 2.313], [-1.258, 0.725, 3.855], [-2.521, 2.908, 3.855], [-5.039, -1.452, 3.858], [-6.297, 0.73, 3.854], [-1.256, 5.089, 3.854], [-3.777, 5.089, 3.856], [-3.775, 0.726, 3.858], [-5.036, 2.907, 3.855], [-1.26, 3.633, 4.367], [-5.038, 1.45, 4.366], [-3.78, -0.729, 4.37], [-2.514, 1.455, 4.366], [-3.782, 3.636, 4.37], [-2.514, 5.816, 4.367], [-6.295, 3.636, 4.369], [-6.295, -0.723, 4.37], [-1.257, 3.628, 5.909], [-2.515, 1.454, 5.907], [-3.778, 3.638, 5.908], [-2.512, 5.818, 5.908], [-5.036, 1.447, 5.913], [-3.77, -0.728, 5.922], [-6.299, 3.635, 5.921], [-6.295, -0.725, 5.93], [-2.511, 4.367, 6.4], [-3.78, 2.179, 6.403], [-2.508, 0.006, 6.414], [-6.297, 2.178, 6.414], [-5.043, 4.357, 6.43], [-1.257, 2.174, 6.438], [-5.027, -0.004, 6.425], [-6.294, -2.178, 6.43], [-2.524, 4.378, 7.923], [-3.791, 2.178, 7.941], [-2.519, -0.005, 7.971], [-1.252, 2.173, 8.017], [-5.037, 4.355, 8.007], [-6.283, 2.189, 7.987], [-5.036, 0.002, 8.022], [-1.263, 6.546, 8.03], [-2.547, 2.931, 8.42], [-3.782, 5.086, 8.429], [-3.746, 0.747, 8.475], [-5.032, 2.898, 8.482], [-1.266, 5.074, 8.497], [-6.289, 0.741, 8.492], [-5.029, -1.457, 8.508], [-1.273, 0.707, 8.515], [-2.738, 3.081, 9.894], [-4.711, -0.016, 10.263], [-7.285, 4.211, 10.404], [-0.759, 3.714, 10.369], [-3.293, 5.069, 10.417], [-2.237, 1.218, 10.596], [-4.678, 2.728, 10.619], [-5.277, 4.664, 11.357], [-6.552, -0.424, 11.395], [-2.692, 3.21, 11.439], [-3.181, -0.412, 11.902], [-5.667, 1.043, 11.933], [-1.866, 4.702, 12.0], [-1.173, 0.142, 12.707], [-6.187, 3.06, 12.706], [-3.68, 1.574, 12.73], [-5.105, -0.863, 12.96], [-3.831, 4.238, 12.99], [-1.299, 2.779, 12.992], [-5.614, 1.146, 13.739], [-3.109, -0.316, 13.735], [-1.834, 4.78, 13.754], [-4.772, 2.598, 14.346], [-2.265, 1.142, 14.347], [-7.292, 4.058, 14.341], [-6.564, -0.494, 15.121], [-5.304, 4.594, 15.121], [-2.787, 3.137, 15.125], [-2.944, 5.775, 15.361], [-6.717, 2.142, 15.365], [-4.206, 0.679, 15.368], [-4.73, 2.679, 16.137], [-2.214, 1.22, 16.139], [-7.248, 4.135, 16.14], [-3.886, 4.145, 16.741], [-1.37, 2.686, 16.743], [-5.146, -0.95, 16.74], [-5.678, 1.043, 17.515], [-3.156, -0.409, 17.519], [-1.894, 4.686, 17.512], [-0.796, 0.772, 17.759], [-5.83, 3.68, 17.759], [-3.312, 2.229, 17.755], [-3.835, 4.224, 18.533], [-1.328, 2.768, 18.534], [-5.103, -0.872, 18.539], [-2.99, 5.682, 19.145], [-6.78, 2.039, 19.141], [-4.266, 0.585, 19.126]]}}], "notes_on_the_results": {"notes": ["the search could add or remove atoms at the chemical potentials given, as if from a reservoir, and the interface energy includes what that gained; had the two crystals been their only source, with pure elements left over, the same cells would give 4.69 J/m², or less if those elements reacted in turn"]}, "run_times": ["structure search with the learned potential PET-MAD, 4 runs (138 to 228 atoms): 929 to 1,582 s each on 16 vCPUs (AMD EPYC).", "r²SCAN relaxation in our DFT code, 4 runs (138 to 228 atoms): 123 to 543 s each on 16 vCPUs (AMD EPYC, Intel Xeon).", "r²SCAN single point in our DFT code (210 atoms): 733 s on 16 vCPUs (AMD EPYC).", "r²SCAN single point in our DFT code, 3 runs (138 to 228 atoms): 66 to 176 s each on 16 vCPUs (AMD EPYC)."]}